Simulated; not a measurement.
{"formula": "La2Au4AlSi3", "space_group": "P-4m2", "property": "orbital make-up of the electronic states", "method": {"name": "r²SCAN, with Löwdin's projections of the states", "program": "our DFT code", "known_error": "In our tests on 61 crystals, our DFT code and VASP agreed within 0.05 eV on a centre and 1 point on a share nine times in ten, but another choice of orbitals often changes a share by 10 to 60% of itself, and typically moves a centre by 0.1 eV, or by 0.3 for an early metal's d and 0.7 for a metal's p."}, "notes": ["Our DFT code projects the states on free atoms' orbitals, made orthogonal by Löwdin's method, and our own script averages over energy, so counts and shares are approximate.", "A shell's centre is the mean energy of the middle 80% of its filled states, over all its element's atoms, and its marks are the means around their 10% and 90% points. Its count includes its share of the bonds, so a formally empty shell has one too.", "Energies are from the Fermi level, and states are counted down to −12 eV, or −17 for La 5d, Al 3p and Si 3p. A shell may have gaps between its marks, so its centre is a mean and needn't be a level. Weight in a distant band can pull a mark far out, and the centre too.", "Densities of states are of both spins, and are converged to about 5%, except beside narrow peaks and in dips. Those at the Fermi level are averaged over about 0.1 eV, so beside a steep edge they take in its tail.", "The rest of the states lies in shells that aren't named, such as most elements' outer s, or in no orbital, as between the atoms. Most metals' empty p shells aren't projected on, so their neighbours' counts and shares take in part of that weight.", "The d shell of La is wide enough to take in part of the neighbours' states, so its weight in the filled states and at the Fermi level can be too high.", "The f shell of La is empty in the free atom, so its count is mixed in from other states, and its weight in the filled states and at the Fermi level depends much on the projection.", "These states are calculated without spin–orbit coupling, which would split Au 5d."], "structure": {"cell": {"a": 4.354, "c": 10.455}, "sites": [["La", "2g", 0, 0.5, 0.2445], ["Au", "1a", 0, 0, 0], ["Au", "1b", 0.5, 0.5, 0], ["Au", "2g", 0, 0.5, 0.6287], ["Al", "1c", 0.5, 0.5, 0.5], ["Si", "1d", 0, 0, 0.5], ["Si", "2g", 0, 0.5, 0.867]], "relaxed_in": "r²SCAN", "starting_structure": "a calculated one from the Alexandria database"}, "values": {"filled_shells": {"La 5d": {"electrons_per_atom": 2.3, "centre_eV": -2.78, "lower_mark_eV": -7.8, "upper_mark_eV": -0.4}, "La 4f": {"electrons_per_atom": 0.2, "centre_eV": -2.09, "lower_mark_eV": -6.2, "upper_mark_eV": -0.2}, "Au 5d": {"electrons_per_atom": 9.5, "centre_eV": -5.75, "lower_mark_eV": -7.0, "upper_mark_eV": -3.8}, "Al 3p": {"electrons_per_atom": 2.2, "centre_eV": -3.71, "lower_mark_eV": -8.6, "upper_mark_eV": -0.7}, "Si 3p": {"electrons_per_atom": 3.0, "centre_eV": -3.66, "lower_mark_eV": -7.1, "upper_mark_eV": -0.8}}, "states_at_the_fermi_level_per_eV_per_atom": 0.31, "mean_states_per_eV_per_atom_in_ranges_from_the_fermi_level": {"−1.5 to 0 eV": 0.42, "−0.3 to 0 eV": 0.32, "0 to 0.3 eV": 0.34, "0 to 1.5 eV": 0.31}, "shares_at_the_fermi_level_percent": {"La 5d": 30, "Si 3p": 28, "Au 5d": 12, "Al 3p": 8, "La 4f": 6, "the rest": 16}, "states_at_the_fermi_level_per_eV_per_atom_of_its_element": {"La 5d": 0.47, "La 4f": 0.096, "Au 5d": 0.092, "Al 3p": 0.24, "Si 3p": 0.29}}, "ground_state": {"method": "r²SCAN", "program": "our DFT code", "energy_above_hull_meV_per_atom": 10, "magnetic_order": "none"}, "notes_on_the_results": {"notes": ["Within 1.5 eV of the Fermi level the density of states, per eV and atom and averaged over about 0.1 eV, is highest (0.55) at the lower end of that range. Within 1.5 eV of the Fermi level it is lowest (0.22) at +1.15 eV."]}, "run_times": {"this_property": ["Our DFT code, r²SCAN single point with density of states (10 atoms, 256 k-points, 1,575-point k-mesh for the density of states): 26 s on 16 vCPUs (AMD EPYC)."]}}